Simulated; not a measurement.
{"formula": "MgCoPd6", "space_group": "P4/mmm", "property": "plasma frequency and Fermi velocity", "method": {"name": "r²SCAN", "program": "The DFT code and BoltzTraP2 26.3.1", "known_error": "In our tests on 28 metals, its plasma frequencies missed the measured ones by 13% in the median and were mostly too high, most of all in the magnets Fe and FeSn, at 1.7 and 2.6 times the measured."}, "notes": ["BoltzTraP2 interpolated the bands from 7140 irreducible k-points. The sums over the Fermi surface are at 300 K, without spin–orbit coupling. The plasma frequency is Drude's, unscreened. All electrons are taken to have one mean free path λ, which isn't calculated. Correlations that make electrons heavier are left out.", "These are the figures of the magnetic order that is given, and can change much with that order.", "The remaining notes are on the crystal's structure and ground state.", "r²SCAN puts the magnetic metals Cr, Fe and Co too low in energy beside many of their compounds, so one that has been made can seem unstable, most of all where that element is among its competing phases.", "r²SCAN can give a metal moments that are too large, or that the real one lacks, and can choose the wrong order."], "structure": {"cell": {"a": 3.865, "c": 7.87}, "sites": [["Mg", "1a", 0, 0, 0], ["Co", "1b", 0, 0, 0.5], ["Pd", "1c", 0.5, 0.5, 0], ["Pd", "1d", 0.5, 0.5, 0.5], ["Pd", "4i", 0, 0.5, 0.2573]], "relaxed_in": "r²SCAN", "starting_structure": "a calculated one from the Alexandria database"}, "values": {"plasma_frequency_eV": 5.37, "rms_fermi_velocity_1e5_m_per_s": 3.94, "resistivity_times_mean_free_path_1e-16_ohm_m2": 8.58, "lowest_plasma_frequency_eV": 4.78, "highest_plasma_frequency_eV": 5.64, "resistivity_times_mean_free_path_along_best_axis_1e-16_ohm_m2": 7.75, "resistivity_times_mean_free_path_along_worst_axis_1e-16_ohm_m2": 10.9, "spin_polarisation_of_current_percent": 22}, "ground_state": {"method": "r²SCAN", "program": "dft", "energy_above_hull_meV_per_atom": 33, "magnetic_order": "ferromagnetic"}, "notes_on_the_results": {"notes": ["The plasma frequency is 5.64 eV in the ab plane and 4.78 along c, with a root mean square of 5.37.", "The resistivity times λ is 7.75 × 10⁻¹⁶ Ω m² in the ab plane and 10.9 along c, with a harmonic mean of 8.58.", "The mean plasma frequency is 4.19 eV for the majority spin and 3.35 eV for the minority spin, which add in squares. In these sums the two spins have 0.31 and 0.73 states per eV and atom, with root-mean-square velocities of 5.61 and 2.94 × 10⁵ m/s. With one relaxation time, the current's spin polarisation is 22%, in favour of the majority spin."]}, "run_times": {"this_property": ["r²SCAN single point with band energies, 31 runs (8 atoms, 800 k-points, spin-polarised): from 12 s (bands at 459 k-points) to 34 s (bands at 320 k-points) on 16 vCPUs (AMD EPYC), summing to 11 min.", "BoltzTraP2, band interpolation and Boltzmann transport, 5 runs (8 atoms, 15 bands): from 21 s (72 irreducible k-points) to 73 s (2,754 irreducible k-points) on 4 vCPUs, summing to 3.0 min.", "BoltzTraP2, band interpolation and Boltzmann transport (8 atoms, 15 bands, 7,140 irreducible k-points): 4.7 min on 32 vCPUs (AMD EPYC).", "Together these used 5.6 vCPU-hours."]}}